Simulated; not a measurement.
{"formula": "Y3IrAl3Ge2", "space_group": "P-62m", "property": "orbital make-up of the electronic states", "method": {"name": "r²SCAN, with Löwdin's projections of the states", "program": "our DFT code", "known_error": "In our tests on 61 crystals, our DFT code and VASP agreed within 0.05 eV on a centre and 1 point on a share nine times in ten, but another choice of orbitals often changes a share by 10 to 60% of itself, and typically moves a centre by 0.1 eV, or by 0.3 for an early metal's d and 0.7 for a metal's p."}, "notes": ["Our DFT code projects the states on free atoms' orbitals, made orthogonal by Löwdin's method, and our own script averages over energy, so counts and shares are approximate.", "A shell's centre is the mean energy of the middle 80% of its filled states, over all its element's atoms, and its marks are the means around their 10% and 90% points. Its count includes its share of the bonds, so a formally empty shell has one too.", "Energies are from the Fermi level, and states are counted down to −12 eV, or −17 for Y 4d, Al 3p, Ge 4s and Ge 4p. A shell may have gaps between its marks, so its centre is a mean and needn't be a level. Weight in a distant band can pull a mark far out, and the centre too.", "Densities of states are of both spins, and are converged to about 5%, except beside narrow peaks and in dips. Those at the Fermi level are averaged over about 0.1 eV, so beside a steep edge they take in its tail.", "The rest of the states lies in shells that aren't named, such as most elements' outer s, or in no orbital, as between the atoms. Most metals' empty p shells aren't projected on, so their neighbours' counts and shares take in part of that weight.", "The d shell of Y is wide enough to take in part of the neighbours' states, so its weight in the filled states and at the Fermi level can be too high.", "These states are calculated without spin–orbit coupling, which would split Ir 5d."], "structure": {"cell": {"a": 6.956, "c": 4.227}, "sites": [["Y", "3f", 0.4145, 0, 0], ["Ir", "1a", 0, 0, 0], ["Al", "3g", 0.7729, 0, 0.5], ["Ge", "2d", "1/3", "2/3", 0.5]], "relaxed_in": "r²SCAN", "starting_structure": "a calculated one from the Open Quantum Materials Database"}, "values": {"filled_shells": {"Y 4d": {"electrons_per_atom": 2.1, "centre_eV": -2.87, "lower_mark_eV": -7.3, "upper_mark_eV": -0.6}, "Ir 5d": {"electrons_per_atom": 8.1, "centre_eV": -3.32, "lower_mark_eV": -4.9, "upper_mark_eV": -2.0}, "Al 3p": {"electrons_per_atom": 2.1, "centre_eV": -3.8, "lower_mark_eV": -8.5, "upper_mark_eV": -1.1}, "Ge 4s": {"electrons_per_atom": 1.3, "centre_eV": -9.26, "lower_mark_eV": -10.3, "upper_mark_eV": -5.5}, "Ge 4p": {"electrons_per_atom": 3.1, "centre_eV": -3.09, "lower_mark_eV": -5.7, "upper_mark_eV": -1.6}}, "states_at_the_fermi_level_per_eV_per_atom": 0.24, "mean_states_per_eV_per_atom_in_ranges_from_the_fermi_level": {"−1.5 to 0 eV": 0.32, "−0.3 to 0 eV": 0.21, "0 to 0.3 eV": 0.28, "0 to 1.5 eV": 0.51}, "shares_at_the_fermi_level_percent": {"Y 4d": 59, "Al 3p": 18, "Ir 5d": 10, "Ge 4p": 6, "Ge 4s": 1, "the rest": 6}, "states_at_the_fermi_level_per_eV_per_atom_of_its_element": {"Y 4d": 0.42, "Ir 5d": 0.21, "Al 3p": 0.13, "Ge 4s": 0.009, "Ge 4p": 0.067}}, "ground_state": {"method": "r²SCAN", "program": "our DFT code", "energy_above_hull_meV_per_atom": 0, "magnetic_order": "none"}, "notes_on_the_results": {"notes": ["Within 1.5 eV of the Fermi level the density of states, per eV and atom and averaged over about 0.1 eV, is highest (0.95) at +1.25 eV. Within 1.5 eV of the Fermi level it is lowest (0.13) at −0.65 eV."]}, "run_times": {"this_property": ["Our DFT code, r²SCAN single point with density of states (9 atoms, 324 k-points, 1,936-point k-mesh for the density of states): 22 s on 16 vCPUs (AMD EPYC)."]}}